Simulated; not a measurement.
{"formula": "ScVF7", "space_group": "Cmcm", "property": "Bader charges", "method": {"name": "r²SCAN+U (U = 1 eV on V), with Bader's analysis of the density", "program": "our DFT code", "known_error": "In our tests on over 100 crystals, our DFT code's and VASP's mean charges of an element differed by 0.01 e in the median, and by about 0.3 e at most, in perchlorates, where our DFT code's match a calculation with all the electrons."}, "notes": ["Sites are numbered by element in the order of the structure's list, and are given only where an element's atoms differ by 0.05 e or more.", "A Bader charge is not an oxidation state: in a salt it's usually smaller, and in an alloy it also counts how the atoms share the space.", "Our own script averages the atoms' charges, and gives any maximum of the density on a bond between two like atoms of a non-metal or metalloid to those atoms.", "The remaining notes are on the crystal's structure and ground state.", "In our tests on five chlorides and bromides, the gap in r²SCAN with a U was up to 1.5 eV too narrow. We have tested no fluoride, whose gap may be several eV too narrow.", "r²SCAN+U can choose the wrong magnetic order, or give one to a crystal that really has none.", "A U can give moments to a compound with one d electron that really has none, as it does the metal SrVO₃, and VO₂, whose ions really pair."], "structure": {"cell": {"a": 5.653, "b": 15.289, "c": 5.296}, "sites": [["Sc", "4c", 0, 0.1009, 0.25], ["V", "4c", 0, 0.3652, 0.25], ["F", "4a", 0, 0, 0], ["F", "4c", 0, 0.2466, 0.25], ["F", "4c", 0, 0.4788, 0.25], ["F", "16h", 0.2359, 0.3624, 0.5007]], "relaxed_in": "r²SCAN+U (U = 1 eV on V)", "starting_structure": "a guess, made by putting other elements into another crystal's structure, and relaxing or resizing it with learned potentials"}, "values": {"mean_charges_e": {"Sc": 2.31, "V": 2.47, "F": -0.68}, "charges_of_unlike_sites_e": {"F1": -0.74, "F2": -0.66, "F3": -0.57, "F4": -0.7}, "mean_basin_volumes_Å3": {"Sc": 8.2, "V": 6.5, "F": 13.8}}, "ground_state": {"method": "r²SCAN+U", "program": "our DFT code", "energy_above_hull_meV_per_atom": 0, "magnetic_order": "antiferromagnetic"}, "notes_on_the_results": {"notes": ["The basins leave out 3% of the cell, where the density is under 0.001 electrons per bohr³.", "The remaining notes are on the crystal's structure and ground state.", "The crystal's relaxation began in space group P2_1/m with 18 atoms in the primitive cell, and ended within 0.03 Å of the higher symmetry of space group Cmcm."]}, "run_times": {"this_property": ["Our DFT code, r²SCAN+U single point with Bader charges (36 atoms, 105 k-points, spin-polarised): 66 s on 16 vCPUs (AMD EPYC)."]}}